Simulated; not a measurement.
{"step": "cyclo[CCH(O)CH2CH2CHCHCH2CH2]* + O* → cyclo[CCH(O)CH2CH2CCHCH2CH2]* + OH*", "face": "Rh(100)", "about": "Part of a network of reactions for the thermal atomic layer deposition of Rh on itself. The slab was cut from the crystal at rev-vdW-DF2's lattice (a = 3.811 Å), and is 7.6 Å thick, with its lowest 60% of atoms held. In rev-vdW-DF2 its surface energy is 14% above that of the lowest face that was tried, (111). In rev-vdW-DF2's tests of this slab with Cl, CO and an adatom, a finer k-mesh than the energies' moved an energy of adsorption by up to 0.01 eV (0.6%), a wider cell (where the site was the same) by 0.007 eV (0.4%), and more held layers by 0.02 eV (1.1%), where the percentages are of those energies' mean size.", "method": "Plane-wave PAW DFT in our DFT code. rev-vdW-DF2 made the structures and vibrations, from starts that learned potentials proposed, and r²SCAN+rVV10, optB88-vdW and RPBE are single points on those structures. optB88-vdW is close kin to rev-vdW-DF2, so their agreement shows little, and RPBE has no dispersion, so it binds large fragments too weakly. A star marks what is adsorbed. Each fragment is alone in its cell on a clean face, where a film that grows is crowded and rough. Energies are electronic, with no zero-point energy unless they say so. The slab is Rh125, with its lowest 75 atoms held, in a cell of 1.82 nm² by 25 Å, with a dipole correction. Its k-mesh is 2×2 shifted for structures and 3×3 shifted for energies, which are extrapolated from a Gaussian smearing of 0.2 eV. Each energy had a search for lower electronic states. rev-vdW-DF2's also tested for a magnet, and the other methods have spin only where it found one. Wavenumbers are with the slab held still, so by the reduced mass the stretch of a bond to one of its atoms is too low, by up to about half where that atom is much the lighter. Reactants and products are each at their lowest found, and apart, from runs that aren't among those timed here. Atoms count as bonded within 1.22 times the sum of their covalent radii plus 0.1 Å, and hollows of different stacking aren't told apart.", "search": "The learned potential PET-MAD began 18 scans and 40 guesses with the bonds half made, and refined the lowest, which it also tried at 24 other places. Another learned potential climbed from 32 copies of the lowest tops. DFT tried 2 of the lowest paths, and a lower one may exist. Moves between sites and conformers are taken to be faster than the step. One calculator jumped between all these structures, which is the likely cause of any warning on its trajectory's energy.", "known_errors": ["Against 15 barriers of small molecules on Ru, Rh, Ir and NiAl, derived from measurements (three are those of functionals that match molecular beams, one of them RPBE), the mean absolute error was 0.41 eV (46% of the mean size) in rev-vdW-DF2, 0.50 (55%) in r²SCAN+rVV10, 0.35 (39%) in optB88-vdW and 0.16 (18%) in RPBE. On average rev-vdW-DF2 put the 7 from the gas 0.56 eV (77%) too low, the 5 splittings on the surface 0.29 eV (31%) too low and the 3 recombinations 0.28 eV (22%) too high. In rev-vdW-DF2, 29 differences between them of over 0.2 eV (0.87 on average) were 58% off, and 86% had the right sign. So rev-vdW-DF2 missed our pass mark (0.2 eV and 25%, with differences under 50% off and 85% right in sign). RPBE met it. Trends between faces are barely tested. No measured case had a halogen, a precursor or a large ligand, or was on Mo or a silicide.", "A random 162 steps were searched again on PET-MAD alone, about three times as hard and from another seed. In rev-vdW-DF2 its top was over 0.1 eV lower (about 14% of a typical barrier) in 24, and that much higher in 11. Only 10 of the lower ones were converged saddles that lead to the products, and those were at most 0.5 eV lower.", "As a test of the program alone, VASP made r²SCAN+rVV10 single points on the same structures for 1099 steps of smaller fragments without spin. Its barriers differed from our DFT code's by a mean 0.004 eV (0.6% of their mean size), and by at most 0.03."], "outcome": "The top is a saddle that was converged on DFT's forces, with a negative curvature along its mode. DFT relaxations from its two sides gave the structures before and after it. Those could stop at 0.05 eV/Å, so either may be a shelf and no true minimum.", "top_above_the_reactants_eV": {"rev-vdW-DF2": 1.12, "r²SCAN+rVV10": 1.18, "optB88-vdW": 1.22, "RPBE": 1.23, "range": "0.11 eV, 9% of their mean size (0.10 eV without RPBE)"}, "reaction_energy_eV": {"rev-vdW-DF2": -0.34, "r²SCAN+rVV10": -0.33, "optB88-vdW": -0.3, "RPBE": -0.3, "range": "0.04 eV, 13% of their mean size (0.04 eV without RPBE)", "signs": "agree"}, "rates": {"about": "By transition-state theory, at kT/h over the highest in free energy of the top and the two sides, with no tunnelling, diffusion or count of equivalent paths. Where two fragments meet, a constant is per site, and is to be multiplied by both coverages. The adsorbate's atoms vibrate harmonically on a rigid slab, with imaginary modes and those under 50 cm⁻¹ raised to that, which understates the entropy of what is loosely bound.", "°C": [200, 300, 400], "forward": {"rev-vdW-DF2_zero_point_change_to_the_top_eV": -0.15, "rev-vdW-DF2_prefactor_over_the_top_at_300_°C_per_s": "4.1e+12", "log10_rate_constant_per_s": {"rev-vdW-DF2": [2.2, 4.1, 5.4], "r²SCAN+rVV10": [1.6, 3.6, 5.0], "optB88-vdW": [1.2, 3.3, 4.7], "RPBE": [1.1, 3.1, 4.6], "range": [1.1, 1.0, 0.8], "range_without_RPBE": [1.0, 0.8, 0.7]}}, "backward": {"rev-vdW-DF2_zero_point_change_to_the_top_eV": -0.14, "rev-vdW-DF2_prefactor_over_the_top_at_300_°C_per_s": "7.6e+12", "log10_rate_constant_per_s": {"rev-vdW-DF2": [-1.3, 1.2, 3.0], "r²SCAN+rVV10": [-1.8, 0.8, 2.6], "optB88-vdW": [-1.9, 0.7, 2.5], "RPBE": [-2.0, 0.6, 2.5], "range": [0.7, 0.6, 0.5], "range_without_RPBE": [0.6, 0.5, 0.5]}}}, "in_rev-vdW-DF2": {"apart": {"cyclo[CCH(O)CH2CH2CHCHCH2CH2]*": "O to 2 Rh; C to 2 Rh (×2); C to 1 Rh; H to 1 Rh", "O*": "O to 4 Rh", "OH*": "O to 2 Rh", "cyclo[CCH(O)CH2CH2CCHCH2CH2]*": "O to 2 Rh; C to 2 Rh (×2); C to 1 Rh"}, "along_the_path": {"before": {"eV_against_the_top_on_the_structures_mesh": -1.08, "parting_C13–H14_Å": 1.12, "forming_H14–O21_Å": 2.66, "bonded": "O to 2 Rh; C to 2 Rh; C to 1 Rh (×2); O to 3 Rh"}, "top": {"eV_against_the_top_on_the_structures_mesh": 0.0, "parting_C13–H14_Å": 1.4, "forming_H14–O21_Å": 1.33, "bonded": "O to 2 Rh (×2); C to 2 Rh (×3); H to 1 Rh"}, "after": {"eV_against_the_top_on_the_structures_mesh": -1.28, "parting_C13–H14_Å": 3.49, "forming_H14–O21_Å": 0.98, "bonded": "O to 2 Rh (×2); C to 2 Rh (×3)"}}, "at_the_top": {"bonds_to_the_slab_Å": {"O1–Rh(s)": [2.06, 2.09], "C4–Rh(s)": [2.01, 2.08], "C11–Rh(s)": [2.2, 2.43], "C13–Rh(s)": [2.13, 2.21], "H14–Rh(s)": [1.92], "O21–Rh(s)": [2.06, 2.14]}, "own_bonds_Å": {"O1–C2": 1.43, "C2–C4": 1.51, "C4–C5": 1.53, "C5–C8": 1.54, "C8–C11": 1.52, "C11–C13": 1.45, "C13–H14": 1.4, "C13–C15": 1.52, "C2–C18": 1.55, "C15–C18": 1.55}, "bader_charge_e": -1.35, "bader_charges_e": {"O1": -0.94, "C2": 0.49, "C4": -0.2, "C5": 0.02, "C8": 0.05, "C11": -0.15, "C13": -0.3, "C15": 0.04, "C18": 0.03, "O21": -0.87}, "work_function_eV": {"clean": 5.37, "with_it": 4.67}, "d_band_centre_of_the_bonded_atoms_when_clean_eV": -1.69, "largest_move_of_a_slab_atom_Å": 0.3, "wavenumbers_cm-1": "1544i 101 134 154 196 214 229 252 263 284 296 312 350 378 399 419 455 487 502 599 653 683 750 765 801 833 888 893 918 943 977 1005 1024 1047 1062 1109 1142 1155 1172 1177 1205 1226 1244 1256 1280 1290 1297 1318 1337 1387 1392 1412 1442 2450 2729 2832 2850 2896 2926 2942 2952 2987 2993", "structure_Å": "O1 0.00 0.00 1.58; C2 -0.05 -1.14 2.44; H3 -0.93 -0.98 3.10; C4 -0.27 -2.44 1.69; C5 -0.47 -3.62 2.63; H6 -1.06 -3.32 3.52; H7 -1.08 -4.40 2.11; C8 0.88 -4.26 3.01; H9 0.75 -5.35 3.15; H10 1.25 -3.86 3.97; C11 1.90 -4.01 1.92; H12 2.51 -4.94 1.66; C13 2.69 -2.79 1.85; H14 3.97 -3.37 1.84; C15 2.57 -1.62 2.82; H16 3.22 -1.83 3.69; H17 3.03 -0.75 2.32; C18 1.19 -1.19 3.38; H19 1.30 -0.18 3.80; H20 0.90 -1.84 4.22; O21 4.98 -4.03 1.30; Rh(s) -1.43 0.08 0.06; Rh(s) 1.37 0.06 0.05; Rh(s) -1.41 -2.60 0.04; Rh(s) 1.24 -2.70 0.28; Rh(s) 1.31 -5.39 0.01; Rh(s) 3.99 -2.58 0.08; Rh(s) 4.09 -5.37 0.04"}}, "notes": ["Whatever has over nine atoms other than H is in a wider cell than the rest. Each energy is taken against its own cell's clean slab."], "run_times": ["a search for a fragment's poses with the learned potential PET-MAD (145 atoms): 1,416 s on 16 vCPUs (Intel Xeon).", "a search for a step's saddles with the learned potential PET-MAD (146 atoms): 4,562 s on 16 vCPUs (Intel Xeon).", "rev-vdW-DF2 search for a saddle and its ends in our DFT code, with the learned potential PET-MAD choosing the steps (146 atoms): 3,054 s on 16 vCPUs (Intel Xeon).", "rev-vdW-DF2 relaxation of a slab in our DFT code (125 atoms): 209 s on 16 vCPUs (Intel Xeon).", "a run of our DFT code that needed more memory, 2 runs (125 to 146 atoms): 334 to 912 s each on 16 vCPUs (AMD EPYC, Intel Xeon).", "rev-vdW-DF2 single point on a slab in our DFT code, with a search for lower electronic states, 2 runs (125 to 146 atoms): 460 to 1,073 s each on 32 vCPUs (AMD EPYC, Intel Xeon).", "r²SCAN+rVV10 single point on a slab in our DFT code, with a search for lower electronic states, 2 runs (125 to 146 atoms): 561 to 1,300 s each on 16 vCPUs (Intel Xeon).", "optB88-vdW single point on a slab in our DFT code, with a search for lower electronic states, 2 runs (125 to 146 atoms): 151 to 215 s each on 16 vCPUs (AMD EPYC).", "RPBE single point on a slab in our DFT code, with a search for lower electronic states, 2 runs (125 to 146 atoms): 271 to 285 s each on 16 vCPUs (Intel Xeon).", "rev-vdW-DF2 single point on a slab in our DFT code, with a search for lower electronic states (125 atoms): 210 s on 16 vCPUs (Intel Xeon).", "searches for saddles and their ends with a learned potential, and not DFT (146 atoms): 14 s on one shared H100.", "rev-vdW-DF2 force constants of an adsorbate by finite differences in our DFT code, 4 runs (146 atoms): 1,643 to 2,745 s each on 16 vCPUs (AMD EPYC, Intel Xeon)."]}